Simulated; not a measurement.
{"formula": "CaLaRh2Ga4", "space_group": "Amm2", "property": "electric field gradients and quadrupole couplings", "method": {"name": "r²SCAN", "program": "dft", "known_error": "In our tests on 74 crystals, 83 quadrupole couplings of various elements lay typically 10% from the measured ones, and within 25% four times in five, though small ones can be far off."}, "notes": ["The gradients are for atoms at rest. Vzz is the tensor's principal value of largest size. A coupling is the size of eQVzz/h, for the isotope's tabulated quadrupole moment Q (Stone, IAEA, INDC(NDS)-0833, 2021). A site's number counts its element's sites in the structure's order."], "caution": "Some of these results are doubtful; see the notes after them.", "values": {"sites": {"Ca": {"Vzz_1e21_V_per_m2": -3.36, "asymmetry": 0.94, "isotope": "43Ca", "quadrupole_coupling_size_MHz": 3.32, "highest_NQR_line_MHz": 0.644}, "La": {"Vzz_1e21_V_per_m2": 6.08, "asymmetry": 0.41, "isotope": "139La", "quadrupole_coupling_size_MHz": 30.3, "highest_NQR_line_MHz": 6.38}, "Rh1": {"Vzz_1e21_V_per_m2": 7.41, "asymmetry": 0.1}, "Rh2": {"Vzz_1e21_V_per_m2": 14.2, "asymmetry": 0.14}, "Ga1": {"Vzz_1e21_V_per_m2": 7.55, "asymmetry": 0.28, "Vzz_axis": "at 81° to its shortest bond (to Rh)", "isotope": "69Ga", "quadrupole_coupling_size_MHz": 31.2, "highest_NQR_line_MHz": 15.8}, "Ga2": {"Vzz_1e21_V_per_m2": 6.32, "asymmetry": 0.42, "Vzz_axis": "at 74° to its shortest bond (to Rh)", "isotope": "69Ga", "quadrupole_coupling_size_MHz": 26.1, "highest_NQR_line_MHz": 13.4}}}, "structure": {"cell": {"a": 7.296, "b": 4.186, "c": 10.24}, "sites": [["Ca", "2a", 0, 0, 0], ["La", "2b", 0.5, 0, 0.1221], ["Rh", "2a", 0, 0, 0.2761], ["Rh", "2b", 0.5, 0, 0.8534], ["Ga", "4c", 0.1892, 0, 0.7218], ["Ga", "4c", 0.2978, 0, 0.4027]], "relaxed_in": "r²SCAN", "starting_structure": "a calculated one from the Open Quantum Materials Database"}, "ground_state": {"method": "r²SCAN", "program": "dft", "energy_above_hull_meV_per_atom": 37, "magnetic_order": "none"}, "notes_on_the_results": {"notes": ["By Löwdin's projections, Ga1's p orbital along the axis of Vzz holds 0.69 electrons, and the two across it 0.76 each on average; Ga2's p orbital along the axis of Vzz holds 0.68 electrons, and the two across it 0.74 each on average. These counts move charge from anions to cations, so they compare only between sites with like neighbours, and to about 0.03 electron. In our tests an imbalance of under 0.2 electron followed the gradient poorly.", "At Ca, La, Rh1 and Rh2, a coarser mesh of k-points may change the gradient by up to a quarter, or by 0.04 × 10²¹ V/m² where it is small.", "Where the asymmetry is near 1, Vzz's sign and axis say little."]}, "run_times": {"this_property": ["r²SCAN single point with electric field gradients, 2 runs (8 atoms): 25 s (1,344 k-points) and 42 s (2,700 k-points) on 16 vCPUs (AMD EPYC).", "r²SCAN single point (8 atoms, 576 k-points): 51 s on 4 vCPUs (AMD EPYC).", "Together these used 21 vCPU-minutes."]}}